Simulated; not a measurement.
{"formula": "PbSnAt4", "space_group": "P2/m", "property": "relaxed structure and formation energy", "method": {"name": "r²SCAN+rVV10", "program": "dft", "known_error": "On layered crystals in our tests, it missed measured formation enthalpies by 0.08 eV per atom and volumes by 1.9% on average."}, "notes": ["A learned potential took the relaxation's first steps, and DFT finished it. No distortion of lower symmetry was looked for, except any that an order of spins or orbitals brings, so the crystal may be unstable against one.", "The values with spin–orbit coupling rest on a further run, with no atom moved. All the others leave it out. In our tests on four compounds of Pb, formation energies lay 0.12 eV per atom below measured enthalpies on average without the coupling, and 0.03 below with it.", "The hull is built from a list of measured and predicted phases of these elements, in the same method. Most of those were relaxed by a learned potential and then loosely by DFT, which in a few left the potential's cell as it was.", "A label such as At1 counts that element's sites, in the structure's order.", "Our list of phases has no other structure of this formula, so none was compared.", "Nearly all the compounds of At from which the hull is built are copies of like elements' compounds, so a missing competing phase is likelier than usual.", "Spin–orbit coupling, left out unless a result names it, is strong in At. In our r²SCAN tests it raised four astatides' formation energies by 0.2 eV per At atom, lowered KAtF₄'s by as much, and narrowed the astatides' gaps by up to 0.9 eV.", "Astatine has no stable isotope, so this crystal is radioactive.", "Its two gaps alone don't show whether spin–orbit coupling has inverted the bands.", "Without spin–orbit coupling, the gap in r²SCAN+rVV10 of a compound of Pb, Bi or Po can be far wider than the real one, as it is in PbTe and Bi₂Te₃.", "With spin–orbit coupling a gap in r²SCAN+rVV10 is usually too narrow, unless the bands are inverted, so it needn't be nearer the real one than the gap without."], "values": {"formation_energy_eV_per_atom": -0.472, "energy_above_hull_meV_per_atom": 0, "band_gap_eV": 1.5, "gap_is_direct": true, "least_direct_gap_eV": 1.5, "density_g_per_cm3": 7.4, "volume_Å3_per_atom": 43.63, "magnetic_order": "none", "formation_energy_with_spin_orbit_eV_per_atom": -0.352, "band_gap_with_spin_orbit_eV": 0.63, "least_direct_gap_with_spin_orbit_eV": 0.63, "dimensions_of_bonding": 2, "is_polar": false, "nearest_neighbours_Å": {"Sn–At": 3.27, "Pb–At": 3.31}, "neighbours": {"Pb": "6 At at 3.31 Å [PbAt₆ octahedron]", "Sn": "6 At at 3.27 Å [SnAt₆ octahedron]", "At1": "2 Sn at 3.27 Å and 1 Pb at 3.31 Å", "At2": "1 Sn at 3.27 Å and 2 Pb at 3.31 Å"}, "lowest_mixture_of_other_formulas": [{"formula": "SnAt2", "space_group": "R-3m", "share_of_atoms": 0.5, "formation_energy_eV_per_atom": -0.375, "structure_is_by_analogy": true}, {"formula": "PbAt2", "space_group": "R-3m", "share_of_atoms": 0.5, "formation_energy_eV_per_atom": -0.57, "structure_is_by_analogy": true}], "energy_above_that_mixture_meV_per_atom": 0}, "structure": {"cell": {"a": 7.224, "b": 4.573, "c": 7.925, "beta": 90.04}, "sites": [["Pb", "1a", 0, 0, 0], ["Sn", "1f", 0, 0.5, 0.5], ["At", "2m", 0.2693, 0, 0.3375], ["At", "2n", 0.2729, 0.5, 0.8293]], "relaxed_in": "r²SCAN+rVV10", "before_relaxation": {"source": "a guess, made by putting other elements into another crystal's structure, with its cell estimated from like compounds, by learned potentials and a fit to DFT's volumes", "space_group": "P2/m", "cell": {"a": 7.599, "b": 4.559, "c": 7.928, "beta": 90.01}, "sites": [["Pb", "1a", 0, 0, 0], ["Sn", "1f", 0, 0.5, 0.5], ["At", "2m", 0.2747, 0, 0.3339], ["At", "2n", 0.2747, 0.5, 0.8317]]}}, "notes_on_the_results": {"notes": ["The strongest bonds, judged by their lengths, form layers, and the shortest contact between those is At–At at 4.21 Å.", "The formation energy is relative to fcc Pb, grey Sn and solid At₂ (a calculated form, as the solid has never been made).", "The relaxed crystal is itself among the listed phases, one built by analogy with a form of PbSnI₄.", "No moments survive from a start with parallel spins.", "The band gap is direct, at the zone-boundary point k = (0.5, 0, 0). Here k is in the reciprocal axes of the conventional cell."]}, "run_times": {"relaxation_and_ground_state": ["The learned potential PET-MAD, first guess at the structure, which DFT may not use (6 atoms): 15 s on 4 vCPUs (AMD EPYC).", "r²SCAN+rVV10 single point, 2 runs (6 atoms): 15 s (24 k-points) and 26 s (36 k-points, spin-polarised) on 4 vCPUs.", "r²SCAN+rVV10 relaxation, 2 runs (6 atoms): 99 s (48 k-points, 11 steps) and 4.8 min (36 k-points, 31 steps) on 4 vCPUs (AMD EPYC).", "r²SCAN+rVV10 relaxation (6 atoms, 144 k-points, 6 steps): 66 s on 16 vCPUs (Intel Xeon).", "r²SCAN+rVV10 single point with band energies (6 atoms, 48 k-points, bands at 94 k-points): 14 s on 16 vCPUs (Intel Xeon).", "r²SCAN+rVV10 single point with band energies (6 atoms, 48 k-points, bands at 15 k-points): 19 s on 4 vCPUs (Intel Xeon).", "r²SCAN+rVV10+SOC single point with band energies, 2 runs (6 atoms, 24 k-points): 24 s (bands at 13 k-points) and 8.3 min (with a search for the band edges over many further k-points) on 16 vCPUs.", "Together these used 3.2 vCPU-hours."]}}